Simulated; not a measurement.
{"formula": "GeV(BO3)2", "space_group": "R-3", "property": "magnetocrystalline anisotropy and orbital moments", "method": {"name": "r²SCAN with spin–orbit coupling, in the projected form, by second variation", "program": "dft", "known_error": "On insulators with first-row d³ or high-spin d⁵ ions in our tests, it missed the measured anisotropy by up to 0.35 meV per magnetic atom. On eight of those in the DFT code, second variation missed by up to 0.13 meV, which was half of that crystal's measured value, and gave the wrong sign for one with a tiny anisotropy. r²SCAN has no unique form for spins that can tilt. On 60 random magnets with small cells, in the DFT code but with older PAW data and coarser k-meshes, the spin–orbit part in its multicollinear form, which we trust less, differed from the projected form's by a median of 21%, and had the other sign for 6. In the projected form, second variation came within 10% of self-consistent runs for 56 of the 58 of those that had both."}, "notes": ["These values belong to the calculated collinear order, which may well not be the real one, and another order would have others.", "Spin–orbit coupling is added to the collinear state by second variation. In r²SCAN the spin moments within atomic spheres are V ±2.30 μB. This calculation leaves out the U, so its moments and gap differ from the ground state's. Without spin–orbit coupling, and on a rough k-mesh, the gap is about 1.7 eV.", "The anisotropy is for 0 K, and includes the dipolar energy. We haven't tested the orbital moments against measurements.", "The remaining notes are on the crystal's structure and ground state.", "In our tests on oxides, the gap in r²SCAN with a U missed measured ones by 0.5 eV on average, and was about as often too wide as too narrow.", "r²SCAN+U can choose the wrong magnetic order, or give one to a crystal that really has none."], "structure": {"cell": {"a": 4.612, "c": 14.613}, "sites": [["Ge", "3a", 0, 0, 0], ["V", "3b", 0, 0, 0.5], ["B", "6c", 0, 0, 0.2596], ["O", "18f", 0.0223, 0.383, 0.4092]], "relaxed_in": "r²SCAN+U (U = 1 eV on V)", "starting_structure": "a calculated one from the Open Quantum Materials Database"}, "values": {"anisotropy_constant_MJ_per_m3": 0.035, "anisotropy_energy_meV_per_magnetic_atom": 0.02, "easy_axis": "b", "hard_axis": "[2 1 −2]", "direction_is_clear_of_the_known_error": false, "orbital_moments_μB": {"spins along b": {"V": -0.027}, "spins along [1 0.50 0.08]": {"V": -0.027}}}, "ground_state": {"method": "r²SCAN+U", "program": "dft", "energy_above_hull_meV_per_atom": 38, "magnetic_order": "antiferromagnetic"}, "notes_on_the_results": {"notes": ["In the calculated order, spins are opposed in 2/3 of the V–V pairs at 4.61 Å and in 2/3 at 5.55 Å. The real crystal's pattern can be another.", "The easiest direction comes out as b. Spins along [1 0.50 0.08] cost 0.0197 meV per magnetic atom more, and along [2 1 −2], the hardest, 0.0380. The barrier between the first two is K = 0.0351 MJ/m³. K is less than semilocal functionals usually miss by in an insulator, so which direction is easier isn't settled. The order has less symmetry than the crystal, and this is for the domain whose spins are reversed by the shortest step along [110] and kept by that along b.", "In meV per magnetic atom, the energy along [1 0.50 0.08] less that along b is made of +0.0021 from spin–orbit coupling in second variation and +0.0175 from the dipolar fields between the atoms (without a sample's shape). Half the change in each element's spin–orbit energy is Ge +0.0000, V +0.0021, B +0.0000, O +0.0000. That splits what two elements cause together equally between them, and would add up to the first part if second order were exact.", "Orbital moments are means over a site's atoms, projected on orthogonalised (Löwdin) atomic orbitals, in second variation, and positive where parallel to the atom's spin.", "The dipolar part is summed over the spin density of the run without spin–orbit coupling. It leaves out each atom's field on itself, taking an atom to be all the points that lie nearest to it. With touching spheres as the atoms, it would be +0.0178 meV per magnetic atom, in place of +0.0175.", "In its projected form, r²SCAN sees the spin density only along the direction that is being tested, so a tilt of the spins away from that direction has no exchange field.", "The finest k-mesh has 480 points, with a smearing of 0.05 eV. The directions are compared by their free energies at that smearing. The PAW data and the cutoff, of 594 eV, are the defaults of the DFT code."]}, "run_times": {"this_property": ["r²SCAN single point (20 atoms, 60 k-points, spin-polarised): 22 s on 4 vCPUs (Intel Xeon).", "NumPy and SciPy, dipolar sum over the spin density: 11 s on 4 vCPUs (Intel Xeon).", "r²SCAN single point with force-theorem magnetic anisotropy, continued from the converged state (20 atoms, 60 k-points, 480-point k-mesh for the non-self-consistent bands, spin-polarised): 6.0 min on 4 vCPUs (Intel Xeon).", "Together these used 26 vCPU-minutes."]}}